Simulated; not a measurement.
{"formula": "BaPdZnIn2", "space_group": "P4/nmm", "property": "Bader charges", "method": {"name": "r²SCAN, with Bader's analysis of the density", "program": "our DFT code", "known_error": "In our tests on over 100 crystals, our DFT code's and VASP's mean charges of an element differed by 0.01 e in the median, and by about 0.3 e at most, in perchlorates, where our DFT code's match a calculation with all the electrons."}, "notes": ["Sites are numbered by element in the order of the structure's list, and are given only where an element's atoms differ by 0.05 e or more.", "A Bader charge is not an oxidation state: in a salt it's usually smaller, and in an alloy it also counts how the atoms share the space.", "Our own script averages the atoms' charges, and gives any maximum of the density on a bond between two like atoms of a non-metal or metalloid to those atoms.", "Electrons between the atoms, as in an electride, count as an atom's unless the density has a maximum there."], "structure": {"origin_choice": 2, "cell": {"a": 4.755, "c": 11.149}, "sites": [["Ba", "2c", 0.25, 0.25, 0.2458], ["Pd", "2c", 0.25, 0.25, 0.6228], ["Zn", "2a", 0.75, 0.25, 0], ["In", "2b", 0.75, 0.25, 0.5], ["In", "2c", 0.25, 0.25, 0.8678]], "relaxed_in": "r²SCAN", "starting_structure": "a calculated one from the Open Quantum Materials Database"}, "values": {"mean_charges_e": {"Ba": 1.26, "Pd": -0.98, "Zn": -0.27, "In": 0.0}, "charges_of_unlike_sites_e": {"In1": 0.26, "In2": -0.26}, "mean_basin_volumes_Å3": {"Ba": 27.4, "Pd": 26.3, "Zn": 21.7, "In": 25.3}}, "ground_state": {"method": "r²SCAN", "program": "our DFT code", "energy_above_hull_meV_per_atom": 102, "magnetic_order": "none"}, "run_times": {"this_property": ["Our DFT code, r²SCAN single point with Bader charges (10 atoms, 384 k-points): 40 s on 4 vCPUs (AMD EPYC)."]}}